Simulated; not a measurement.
{"formula": "Ba2ZnAl2", "space_group": "Immm", "property": "relaxed structure and formation energy", "method": {"name": "r²SCAN", "program": "dft", "known_error": "On alloys and other crystals with few anions or none in our tests, it missed measured formation enthalpies by 0.05 eV per atom and volumes by 1.5% on average. Its competing phases and elements may have used any of our builds. Put on one zero, their energies agreed within 0.13 meV per atom in nine of ten, but about one magnetic run in fifty ended in another state."}, "notes": ["A learned potential took the relaxation's first steps, and DFT finished it. No distortion of lower symmetry was looked for, except any that an order of spins or orbitals brings, so the crystal may be unstable against one.", "The hull is built from a list of measured and predicted phases of these elements, in the same method. Most of those were relaxed by a learned potential and then loosely by DFT, which in a few left the potential's cell as it was.", "The states at the Fermi level are averaged over about 0.1 eV.", "The formation energy is relative to bcc Ba, hcp Zn and fcc Al.", "Our list of phases has no other structure of this formula, so none was compared."], "caution": "Some of these results are doubtful; see the notes after them.", "values": {"formation_energy_eV_per_atom": -0.216, "energy_above_hull_meV_per_atom": 61, "cohesive_energy_eV_per_atom": 2.76, "band_gap_eV": 0.0, "states_at_fermi_level_per_eV_per_atom": 0.58, "unenhanced_sommerfeld_coefficient_mJ_per_K2_per_mol_of_atoms": 1.36, "density_g_per_cm3": 4.04, "volume_Å3_per_atom": 32.37, "magnetic_order": "ferromagnetic", "kind_of_order_is_decided_in_this_method": false, "net_moment_μB_per_formula_unit": 0.73, "dimensions_of_bonding": 3, "is_polar": false, "nearest_neighbours_Å": {"Zn–Al": 2.55, "Ba–Al": 3.62}, "neighbours": {"Ba": "6 Al (2 at 3.62 and 4 at 3.63 Å), 7 Ba (1 at 3.72, 2 at 4.34 and 4 at 4.44 Å) and 4 Zn (2 at 4.00 and 2 at 4.03 Å)", "Zn": "4 Al at 2.55 Å and 8 Ba (4 at 4.00 and 4 at 4.03 Å)", "Al": "2 Zn at 2.55 Å, 1 Al at 2.68 Å and 6 Ba (2 at 3.62 and 4 at 3.63 Å)"}, "lowest_mixture_of_other_formulas": [{"formula": "Ba4Al5", "space_group": "P6_3/mmc", "share_of_atoms": 0.72, "formation_energy_eV_per_atom": -0.292, "structure_is_from": "the Materials Project"}, {"formula": "Ba2Zn3", "space_group": "Immm", "share_of_atoms": 0.143, "formation_energy_eV_per_atom": -0.215, "structure_is_from": "Alexandria"}, {"formula": "BaZn5", "space_group": "Cmcm", "share_of_atoms": 0.137, "formation_energy_eV_per_atom": -0.26, "structure_is_from": "the Materials Project"}], "energy_above_that_mixture_meV_per_atom": 61}, "structure": {"cell": {"a": 4.341, "b": 7.146, "c": 10.434}, "sites": [["Ba", "4i", 0, 0, 0.3218], ["Zn", "2b", 0, 0.5, 0.5], ["Al", "4g", 0, 0.1877, 0]], "relaxed_in": "r²SCAN", "before_relaxation": {"source": "a calculated one from the Alexandria database", "space_group": "Immm", "cell": {"a": 4.391, "b": 7.029, "c": 10.503}, "sites": [["Ba", "4i", 0, 0, 0.3221], ["Zn", "2b", 0, 0.5, 0.5], ["Al", "4g", 0, 0.1931, 0]]}}, "notes_on_the_results": {"notes": ["In a separate calculation of its elastic constants at 0 K, a strain lowered the structure's energy, so it came out mechanically unstable. These values are for it undistorted.", "The magnetic order is undecided, since a rougher run with opposed spins, which are slight within the atomic spheres, ended near or below parallel spins and wasn't followed up. DFT often gives a metal weak moments that the real one lacks, so this one's may not be real."]}, "run_times": {"relaxation_and_ground_state": ["The learned potential PET-MAD, first guess at the structure, which DFT may not use (5 atoms): 16 s on 4 vCPUs (AMD EPYC).", "r²SCAN single point, 9 runs: from 9 s (5 atoms, 256 k-points, light settings) to 35 s (5 atoms, 256 k-points, spin-polarised, light settings) on 4 vCPUs (AMD EPYC), summing to 3.0 min.", "r²SCAN single point, 2 runs (10 atoms, 128 k-points, spin-polarised, light settings): 9 to 10 s each on 16 vCPUs (AMD EPYC).", "r²SCAN relaxation (5 atoms, 288 k-points, spin-polarised, 6 steps): 17 s on 16 vCPUs (AMD EPYC).", "r²SCAN single point with band energies (5 atoms, 576 k-points, bands at 228 k-points, spin-polarised): 16 s on 16 vCPUs (AMD EPYC).", "Together these used 27 vCPU-minutes."]}}